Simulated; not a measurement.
{"series": "A free film of polar orthorhombic (Pca2₁) ZrO2 with (010) faces, 6 layers of cations thick, at its crystal's own lattice, with n × (O replaced by 2 F) on each face of the cell", "what_changes": "the number n", "about": "These values are gathered from the members' own records, and the series may have further members that aren't given here. A pair of members is compared in the methods that have both. The methods disagree on it if two put it in opposite orders, each by more than any stated margin, and it's otherwise too close to tell if one is within that margin. Signs are counted likewise. A percentage is null where the mean size is within the margin. Agreement between methods doesn't show that they're right.", "quantities": [{"quantity": "the mean surface energy of its two faces, against free HF and H2O at 0 K, in J/m²", "methods_and_checks": ["Single points, in VASP unless another code is named, on r²SCAN+rVV10 structures that the learned potential PET-MAD searched, at 0 K with static nuclei. One-shot HSE06 is HSE06's energy and levels on r²SCAN+rVV10's orbitals, without self-consistency. It hasn't been checked against measurements. A search with twice the effort, from another seed, found a lower form, by over 0.02 J/m², in 3 of 34 films with an ending or moved ions that keep their phase. The largest gain was 0.09 J/m², or 8% of their mean surface energy. The records give the forms so found, but a film with no such start may have missed as much."], "members": [{"member": "n = 1", "note": "The bare film that its change counts from is only metastable, 0.37 J/m² over one that has left the phase, in r²SCAN+rVV10.", "r²SCAN+rVV10": 0.499, "r²SCAN": 0.306, "PBEsol": 0.322, "LDA": 0.397, "one-shot HSE06": 0.298, "HSE06": 0.294}, {"member": "n = 2", "note": "It lies on another cut of the crystal than the one that breaks the fewest bonds, on which it ended higher or left its phase. Like films may lie on either cut, and a difference between them can be mainly due to that. The bare film that its change counts from lies on another cut of the crystal, so that change includes rearranging the film from one cut to the other. The bare film that its change counts from is only metastable, 0.37 J/m² over one that has left the phase, in r²SCAN+rVV10.", "r²SCAN+rVV10": -1.31, "r²SCAN": -1.449, "PBEsol": -1.201, "LDA": -1.354, "one-shot HSE06": -1.306, "HSE06": -1.311}], "agreement": {"margin": 0.02, "all methods": {"on_each_member's_sign": {"agree": 2, "disagree": 0}, "on_each_pair's_order": {"agree": 1, "disagree": 0}}, "r²SCAN against r²SCAN+rVV10": {"on_each_member's_sign": {"agree": 2, "disagree": 0}, "on_each_pair's_order": {"agree": 1, "disagree": 0}, "mean_difference": -0.166, "mean_absolute_difference_as_percent_of_the_mean_size": 18.4, "mean_absolute_difference_in_changes_between_members_as_percent_of_their_mean_size": 3.0}, "PBEsol against r²SCAN+rVV10": {"on_each_member's_sign": {"agree": 2, "disagree": 0}, "on_each_pair's_order": {"agree": 1, "disagree": 0}, "mean_difference": -0.034, "mean_absolute_difference_as_percent_of_the_mean_size": 15.8, "mean_absolute_difference_in_changes_between_members_as_percent_of_their_mean_size": 15.8}, "LDA against r²SCAN+rVV10": {"on_each_member's_sign": {"agree": 2, "disagree": 0}, "on_each_pair's_order": {"agree": 1, "disagree": 0}, "mean_difference": -0.073, "mean_absolute_difference_as_percent_of_the_mean_size": 8.1, "mean_absolute_difference_in_changes_between_members_as_percent_of_their_mean_size": 3.2}, "one-shot HSE06 against r²SCAN+rVV10": {"on_each_member's_sign": {"agree": 2, "disagree": 0}, "on_each_pair's_order": {"agree": 1, "disagree": 0}, "mean_difference": -0.0985, "mean_absolute_difference_as_percent_of_the_mean_size": 11.3, "mean_absolute_difference_in_changes_between_members_as_percent_of_their_mean_size": 11.3}, "HSE06 against r²SCAN+rVV10": {"on_each_member's_sign": {"agree": 2, "disagree": 0}, "on_each_pair's_order": {"agree": 1, "disagree": 0}, "mean_difference": -0.103, "mean_absolute_difference_as_percent_of_the_mean_size": 11.4, "mean_absolute_difference_in_changes_between_members_as_percent_of_their_mean_size": 11.3}}}, {"quantity": "the film's energy over the compound's usual crystal, against free HF and H2O at 0 K, in meV per cation", "methods_and_checks": ["Single points, in VASP unless another code is named, on r²SCAN+rVV10 structures that the learned potential PET-MAD searched, at 0 K with static nuclei. One-shot HSE06 is HSE06's energy and levels on r²SCAN+rVV10's orbitals, without self-consistency. It hasn't been checked against measurements. A search with twice the effort, from another seed, found a lower form, by over 0.02 J/m², in 3 of 34 films with an ending or moved ions that keep their phase. The largest gain was 0.09 J/m², or 8% of their mean surface energy. The records give the forms so found, but a film with no such start may have missed as much."], "members": [{"member": "n = 1", "note": "The bare film that its change counts from is only metastable, 0.37 J/m² over one that has left the phase, in r²SCAN+rVV10.", "r²SCAN+rVV10": 173.9, "r²SCAN": 135.4, "PBEsol": 142.0, "LDA": 151.0, "one-shot HSE06": 145.6, "HSE06": 144.6}, {"member": "n = 2", "note": "It lies on another cut of the crystal than the one that breaks the fewest bonds, on which it ended higher or left its phase. Like films may lie on either cut, and a difference between them can be mainly due to that. The bare film that its change counts from lies on another cut of the crystal, so that change includes rearranging the film from one cut to the other. The bare film that its change counts from is only metastable, 0.37 J/m² over one that has left the phase, in r²SCAN+rVV10.", "r²SCAN+rVV10": -330.5, "r²SCAN": -354.3, "PBEsol": -282.6, "LDA": -337.6, "one-shot HSE06": -302.0, "HSE06": -303.0}], "agreement": {"margin": 3.0, "all methods": {"on_each_member's_sign": {"agree": 2, "disagree": 0}, "on_each_pair's_order": {"agree": 1, "disagree": 0}}, "r²SCAN against r²SCAN+rVV10": {"on_each_member's_sign": {"agree": 2, "disagree": 0}, "on_each_pair's_order": {"agree": 1, "disagree": 0}, "mean_difference": -31.2, "mean_absolute_difference_as_percent_of_the_mean_size": 12.4, "mean_absolute_difference_in_changes_between_members_as_percent_of_their_mean_size": 2.9}, "PBEsol against r²SCAN+rVV10": {"on_each_member's_sign": {"agree": 2, "disagree": 0}, "on_each_pair's_order": {"agree": 1, "disagree": 0}, "mean_difference": 8.0, "mean_absolute_difference_as_percent_of_the_mean_size": 15.8, "mean_absolute_difference_in_changes_between_members_as_percent_of_their_mean_size": 15.8}, "LDA against r²SCAN+rVV10": {"on_each_member's_sign": {"agree": 2, "disagree": 0}, "on_each_pair's_order": {"agree": 1, "disagree": 0}, "mean_difference": -15.0, "mean_absolute_difference_as_percent_of_the_mean_size": 5.9, "mean_absolute_difference_in_changes_between_members_as_percent_of_their_mean_size": 3.1}, "one-shot HSE06 against r²SCAN+rVV10": {"on_each_member's_sign": {"agree": 2, "disagree": 0}, "on_each_pair's_order": {"agree": 1, "disagree": 0}, "mean_difference": 0.1, "mean_absolute_difference_as_percent_of_the_mean_size": 11.3, "mean_absolute_difference_in_changes_between_members_as_percent_of_their_mean_size": 11.3}, "HSE06 against r²SCAN+rVV10": {"on_each_member's_sign": {"agree": 2, "disagree": 0}, "on_each_pair's_order": {"agree": 1, "disagree": 0}, "mean_difference": -0.9, "mean_absolute_difference_as_percent_of_the_mean_size": 11.3, "mean_absolute_difference_in_changes_between_members_as_percent_of_their_mean_size": 11.3}}}, {"quantity": "the film's gap, in eV", "methods_and_checks": ["Single points, in VASP unless another code is named, on r²SCAN+rVV10 structures that the learned potential PET-MAD searched, at 0 K with static nuclei. One-shot HSE06 is HSE06's energy and levels on r²SCAN+rVV10's orbitals, without self-consistency. The crystals' ionisation energies in HSE06, one-shot or self-consistent, against 9 from photoemission on oxides and GaN: 7% off on average (our mark is 10%), and 3 are too large in size; the changes between them are 71% off (mark 50%), and 24 of 27 go the right way. This missed our marks. A search with twice the effort, from another seed, found a lower form, by over 0.02 J/m², in 3 of 34 films with an ending or moved ions that keep their phase. The largest gain was 0.09 J/m², or 8% of their mean surface energy. The records give the forms so found, but a film with no such start may have missed as much. One-shot gaps are wider than self-consistent ones by 10% in TiO2, 32% in CeO2, and within 5% of them in our other compounds that had both."], "members": [{"member": "n = 1", "note": "The bare film that its change counts from is only metastable, 0.37 J/m² over one that has left the phase, in r²SCAN+rVV10.", "r²SCAN+rVV10": 4.46, "one-shot HSE06": 5.69, "HSE06": 5.6}, {"member": "n = 2", "note": "It lies on another cut of the crystal than the one that breaks the fewest bonds, on which it ended higher or left its phase. Like films may lie on either cut, and a difference between them can be mainly due to that. The bare film that its change counts from lies on another cut of the crystal, so that change includes rearranging the film from one cut to the other. The bare film that its change counts from is only metastable, 0.37 J/m² over one that has left the phase, in r²SCAN+rVV10.", "r²SCAN+rVV10": 4.46, "one-shot HSE06": 5.72, "HSE06": 5.61}], "agreement": {"margin": 0.05, "all methods": {"on_each_member's_sign": {"agree": 2, "disagree": 0}, "on_each_pair's_order": {"agree": 0, "disagree": 0, "too_close_to_tell": 1}}, "one-shot HSE06 against r²SCAN+rVV10": {"on_each_member's_sign": {"agree": 2, "disagree": 0}, "on_each_pair's_order": {"agree": 0, "disagree": 0, "too_close_to_tell": 1}, "mean_difference": 1.25, "mean_absolute_difference_as_percent_of_the_mean_size": 27.9, "mean_absolute_difference_in_changes_between_members_as_percent_of_their_mean_size": null}, "HSE06 against r²SCAN+rVV10": {"on_each_member's_sign": {"agree": 2, "disagree": 0}, "on_each_pair's_order": {"agree": 0, "disagree": 0, "too_close_to_tell": 1}, "mean_difference": 1.15, "mean_absolute_difference_as_percent_of_the_mean_size": 25.7, "mean_absolute_difference_in_changes_between_members_as_percent_of_their_mean_size": null}}}, {"quantity": "the crystal's ionisation energy through the film's faces, as their mean, in eV", "methods_and_checks": ["Single points, in VASP unless another code is named, on r²SCAN+rVV10 structures that the learned potential PET-MAD searched, at 0 K with static nuclei. One-shot HSE06 is HSE06's energy and levels on r²SCAN+rVV10's orbitals, without self-consistency. The crystals' ionisation energies in HSE06, one-shot or self-consistent, against 9 from photoemission on oxides and GaN: 7% off on average (our mark is 10%), and 3 are too large in size; the changes between them are 71% off (mark 50%), and 24 of 27 go the right way. This missed our marks. A search with twice the effort, from another seed, found a lower form, by over 0.02 J/m², in 3 of 34 films with an ending or moved ions that keep their phase. The largest gain was 0.09 J/m², or 8% of their mean surface energy. The records give the forms so found, but a film with no such start may have missed as much. One-shot gaps are wider than self-consistent ones by 10% in TiO2, 32% in CeO2, and within 5% of them in our other compounds that had both."], "members": [{"member": "n = 1", "note": "The bare film that its change counts from is only metastable, 0.37 J/m² over one that has left the phase, in r²SCAN+rVV10.", "r²SCAN+rVV10": 8.86, "one-shot HSE06": 9.61, "HSE06": 9.7}, {"member": "n = 2", "note": "It lies on another cut of the crystal than the one that breaks the fewest bonds, on which it ended higher or left its phase. Like films may lie on either cut, and a difference between them can be mainly due to that. The bare film that its change counts from lies on another cut of the crystal, so that change includes rearranging the film from one cut to the other. The bare film that its change counts from is only metastable, 0.37 J/m² over one that has left the phase, in r²SCAN+rVV10.", "r²SCAN+rVV10": 8.08, "one-shot HSE06": 8.83, "HSE06": 8.88}], "agreement": {"margin": 0.05, "all methods": {"on_each_member's_sign": {"agree": 2, "disagree": 0}, "on_each_pair's_order": {"agree": 1, "disagree": 0}}, "one-shot HSE06 against r²SCAN+rVV10": {"on_each_member's_sign": {"agree": 2, "disagree": 0}, "on_each_pair's_order": {"agree": 1, "disagree": 0}, "mean_difference": 0.75, "mean_absolute_difference_as_percent_of_the_mean_size": 8.9, "mean_absolute_difference_in_changes_between_members_as_percent_of_their_mean_size": 0.0}, "HSE06 against r²SCAN+rVV10": {"on_each_member's_sign": {"agree": 2, "disagree": 0}, "on_each_pair's_order": {"agree": 1, "disagree": 0}, "mean_difference": 0.82, "mean_absolute_difference_as_percent_of_the_mean_size": 9.7, "mean_absolute_difference_in_changes_between_members_as_percent_of_their_mean_size": 5.1}}}, {"quantity": "the energy of the change from the bare film, against free HF and H2O at 0 K, in eV for each (O replaced by 2 F)", "methods_and_checks": ["Single points, in VASP unless another code is named, on r²SCAN+rVV10 structures that the learned potential PET-MAD searched, at 0 K with static nuclei. One-shot HSE06 is HSE06's energy and levels on r²SCAN+rVV10's orbitals, without self-consistency. It hasn't been checked against measurements. A search with twice the effort, from another seed, found a lower form, by over 0.02 J/m², in 3 of 34 films with an ending or moved ions that keep their phase. The largest gain was 0.09 J/m², or 8% of their mean surface energy. The records give the forms so found, but a film with no such start may have missed as much."], "members": [{"member": "n = 1", "note": "The bare film that its change counts from is only metastable, 0.37 J/m² over one that has left the phase, in r²SCAN+rVV10.", "r²SCAN+rVV10": -2.668, "r²SCAN": -2.604, "PBEsol": -2.322, "LDA": -2.563, "one-shot HSE06": -2.426, "HSE06": -2.429}, {"member": "n = 2", "note": "It lies on another cut of the crystal than the one that breaks the fewest bonds, on which it ended higher or left its phase. Like films may lie on either cut, and a difference between them can be mainly due to that. The bare film that its change counts from lies on another cut of the crystal, so that change includes rearranging the film from one cut to the other. The bare film that its change counts from is only metastable, 0.37 J/m² over one that has left the phase, in r²SCAN+rVV10.", "r²SCAN+rVV10": -2.847, "r²SCAN": -2.771, "PBEsol": -2.435, "LDA": -2.747, "one-shot HSE06": -2.556, "HSE06": -2.558}], "agreement": {"margin": 0.03, "all methods": {"on_each_member's_sign": {"agree": 2, "disagree": 0}, "on_each_pair's_order": {"agree": 1, "disagree": 0}}, "r²SCAN against r²SCAN+rVV10": {"on_each_member's_sign": {"agree": 2, "disagree": 0}, "on_each_pair's_order": {"agree": 1, "disagree": 0}, "mean_difference": 0.07, "mean_absolute_difference_as_percent_of_the_mean_size": 2.5, "mean_absolute_difference_in_changes_between_members_as_percent_of_their_mean_size": 6.7}, "PBEsol against r²SCAN+rVV10": {"on_each_member's_sign": {"agree": 2, "disagree": 0}, "on_each_pair's_order": {"agree": 1, "disagree": 0}, "mean_difference": 0.379, "mean_absolute_difference_as_percent_of_the_mean_size": 13.7, "mean_absolute_difference_in_changes_between_members_as_percent_of_their_mean_size": 36.9}, "LDA against r²SCAN+rVV10": {"on_each_member's_sign": {"agree": 2, "disagree": 0}, "on_each_pair's_order": {"agree": 1, "disagree": 0}, "mean_difference": 0.103, "mean_absolute_difference_as_percent_of_the_mean_size": 3.7, "mean_absolute_difference_in_changes_between_members_as_percent_of_their_mean_size": 2.8}, "one-shot HSE06 against r²SCAN+rVV10": {"on_each_member's_sign": {"agree": 2, "disagree": 0}, "on_each_pair's_order": {"agree": 1, "disagree": 0}, "mean_difference": 0.266, "mean_absolute_difference_as_percent_of_the_mean_size": 9.7, "mean_absolute_difference_in_changes_between_members_as_percent_of_their_mean_size": 27.4}, "HSE06 against r²SCAN+rVV10": {"on_each_member's_sign": {"agree": 2, "disagree": 0}, "on_each_pair's_order": {"agree": 1, "disagree": 0}, "mean_difference": 0.264, "mean_absolute_difference_as_percent_of_the_mean_size": 9.6, "mean_absolute_difference_in_changes_between_members_as_percent_of_their_mean_size": 27.9}}}, {"quantity": "the mean surface stress, in N/m", "methods_and_checks": ["Single points, in VASP unless another code is named, on r²SCAN+rVV10 structures that the learned potential PET-MAD searched, at 0 K with static nuclei. One-shot HSE06 is HSE06's energy and levels on r²SCAN+rVV10's orbitals, without self-consistency. It hasn't been checked against measurements. A search with twice the effort, from another seed, found a lower form, by over 0.02 J/m², in 3 of 34 films with an ending or moved ions that keep their phase. The largest gain was 0.09 J/m², or 8% of their mean surface energy. The records give the forms so found, but a film with no such start may have missed as much."], "members": [{"member": "n = 1", "note": "The bare film that its change counts from is only metastable, 0.37 J/m² over one that has left the phase, in r²SCAN+rVV10.", "r²SCAN+rVV10": -0.13}, {"member": "n = 2", "note": "It lies on another cut of the crystal than the one that breaks the fewest bonds, on which it ended higher or left its phase. Like films may lie on either cut, and a difference between them can be mainly due to that. The bare film that its change counts from lies on another cut of the crystal, so that change includes rearranging the film from one cut to the other. The bare film that its change counts from is only metastable, 0.37 J/m² over one that has left the phase, in r²SCAN+rVV10.", "r²SCAN+rVV10": 0.66}]}, {"quantity": "the polar shift in the film's middle, as a percentage of the crystal's", "methods_and_checks": ["Single points, in VASP unless another code is named, on r²SCAN+rVV10 structures that the learned potential PET-MAD searched, at 0 K with static nuclei. One-shot HSE06 is HSE06's energy and levels on r²SCAN+rVV10's orbitals, without self-consistency. It hasn't been checked against measurements. A search with twice the effort, from another seed, found a lower form, by over 0.02 J/m², in 3 of 34 films with an ending or moved ions that keep their phase. The largest gain was 0.09 J/m², or 8% of their mean surface energy. The records give the forms so found, but a film with no such start may have missed as much."], "members": [{"member": "n = 1", "note": "The bare film that its change counts from is only metastable, 0.37 J/m² over one that has left the phase, in r²SCAN+rVV10.", "r²SCAN+rVV10": 105.0}, {"member": "n = 2", "note": "It lies on another cut of the crystal than the one that breaks the fewest bonds, on which it ended higher or left its phase. Like films may lie on either cut, and a difference between them can be mainly due to that. The bare film that its change counts from lies on another cut of the crystal, so that change includes rearranging the film from one cut to the other. The bare film that its change counts from is only metastable, 0.37 J/m² over one that has left the phase, in r²SCAN+rVV10.", "r²SCAN+rVV10": 97.0}]}]}